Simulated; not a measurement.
{"series": "Scattering at the faces of W (bcc), with three quarters of a further layer, on random sites", "what_changes": "the face", "about": "These values are gathered from the members' own records, and the series may have further members that aren't given here. A pair of members is compared in the methods that have both. The methods disagree on it if two put it in opposite orders, each by more than any stated margin, and it's otherwise too close to tell if one is within that margin. Signs are counted likewise. A percentage is null where the mean size is within the margin. Agreement between methods doesn't show that they're right.", "quantities": [{"quantity": "drift_lost", "methods_and_checks": ["Plane-wave PAW DFT in the DFT code gave the probabilities with which the face reflects each Bloch state at the Fermi level of a half-infinite crystal into each other one. Boltzmann's equation then gave what that costs a current along the face, with the crystal's own band velocities and one mean free path for all states. Nothing is fitted. Structures were relaxed in r²SCAN (with rVV10 under a sheet), in cells about 1 nm wide, but for steps and ordered layers. A learned potential first relaxed any defects and roughness, and annealed or melted any cover that was laid at random, which may have ordered. All methods share those structures. Faces and their endings were chosen by their geometry, and not by their energies. drift_lost is 0 for a face that keeps every electron's velocity along it, and 1 for a diffuse one, and it passes 1 where electrons are turned back. One minus it is the specularity that gives a thick film the same resistivity under Fuchs' boundary condition on this crystal's own Fermi surface. That isn't the one that the free-electron formula would fit, nor the share that keeps its wavevector. The added resistivity times the thickness is for one such face on a film that is much thicker than the mean free path, and doesn't depend on that path. Both are means over the current's directions in the face, unless one is named. A point defect's cross-section is the rise in drift_lost over the flat bare face's, times the area for each defect. The atoms are frozen. Left out are roughness on scales beyond the cell, any conduction by surface states or by a covering layer itself, collisions while an electron lingers at the face, and a thin film's own quantised bands. This method missed its lab check. The main method differed from 14 measured rises in resistivity of thin single-crystal films, of 6 elemental metals, by a factor of 1.8 on average (all too low), with a guessed roughness or cover and the other face diffuse. In the one magnet it was over fourfold too low. It differed from 12 measured effects of covering or roughening a face by a factor of 2.0 on average, and on differences between one metal's covers did hardly better than predicting none. Nearly all of those measurements are from one laboratory. No compound has a firm check. Earlier calculations of scattering at faces missed too. For adsorbates in eight small cells, a cutoff of 570 eV, a thicker slab and a denser self-consistent mesh each moved drift_lost by at most 1.5%, four times the summed k-points by at most 3% (but one bare face's by 7%), and a deeper and finer relaxation by at most 6%. Cells 1.5 times as wide moved it by at most 3% for four rough faces and by +13% for an oxidised one, and raised four lone adsorbates' cross-sections by 0 to 23%. A smearing of 0.2 eV can itself change a face's reflections. Quantum wave packets, in tight-binding models fitted to DFT, were run on wide unrelaxed films 4 to 10 nm thick, with a lifetime of 15 fs. Their rise over the bulk's resistivity was the following multiple of this model's for the same finite film: 1.07 to 1.4 for rough Cu(111) and Cu(100), 1.4 to 1.6 for rough Rh(111), 1.6 to 2.4 for rough Mo(100), 0.8 to 0.9 for flat Cu(111), 1.2 to 1.3 for flat Rh(111), and 1.6 to 1.9 for flat Mo(100). On flat Cu(100) they gave a rise of 2 to 4%, where this model gives under 0.5%."], "members": [{"member": "W(110)", "note": "A whole layer of the conductor is 2.24 Å thick.", "r²SCAN": 0.622, "PBEsol": 0.643, "LAK": 0.632, "PBEsol+SOC": 0.658}, {"member": "W(100)", "note": "A whole layer of the conductor is 1.58 Å thick. In this cell the flat bare face is reconstructed, with its outermost atoms 0.27 Å rms off the crystal's period. It may differ in another cell or when warm.", "r²SCAN": 0.752, "PBEsol": 0.762, "LAK": 0.76, "PBEsol+SOC": 0.715}], "agreement": {"margin": 0.02, "all methods": {"on_each_member's_sign": {"agree": 2, "disagree": 0}, "on_each_pair's_order": {"agree": 1, "disagree": 0}}, "PBEsol against r²SCAN": {"on_each_member's_sign": {"agree": 2, "disagree": 0}, "on_each_pair's_order": {"agree": 1, "disagree": 0}, "mean_difference": 0.0155, "mean_absolute_difference_as_percent_of_the_mean_size": 2.3, "mean_absolute_difference_in_changes_between_members_as_percent_of_their_mean_size": 8.5}, "LAK against r²SCAN": {"on_each_member's_sign": {"agree": 2, "disagree": 0}, "on_each_pair's_order": {"agree": 1, "disagree": 0}, "mean_difference": 0.009, "mean_absolute_difference_as_percent_of_the_mean_size": 1.3, "mean_absolute_difference_in_changes_between_members_as_percent_of_their_mean_size": 1.5}, "PBEsol+SOC against r²SCAN": {"on_each_member's_sign": {"agree": 2, "disagree": 0}, "on_each_pair's_order": {"agree": 1, "disagree": 0}, "mean_difference": -0.0005, "mean_absolute_difference_as_percent_of_the_mean_size": 5.3, "mean_absolute_difference_in_changes_between_members_as_percent_of_their_mean_size": 56.2}}}, {"quantity": "one face's added resistivity times the film's thickness, in µΩ cm nm", "methods_and_checks": ["Plane-wave PAW DFT in the DFT code gave the probabilities with which the face reflects each Bloch state at the Fermi level of a half-infinite crystal into each other one. Boltzmann's equation then gave what that costs a current along the face, with the crystal's own band velocities and one mean free path for all states. Nothing is fitted. Structures were relaxed in r²SCAN (with rVV10 under a sheet), in cells about 1 nm wide, but for steps and ordered layers. A learned potential first relaxed any defects and roughness, and annealed or melted any cover that was laid at random, which may have ordered. All methods share those structures. Faces and their endings were chosen by their geometry, and not by their energies. drift_lost is 0 for a face that keeps every electron's velocity along it, and 1 for a diffuse one, and it passes 1 where electrons are turned back. One minus it is the specularity that gives a thick film the same resistivity under Fuchs' boundary condition on this crystal's own Fermi surface. That isn't the one that the free-electron formula would fit, nor the share that keeps its wavevector. The added resistivity times the thickness is for one such face on a film that is much thicker than the mean free path, and doesn't depend on that path. Both are means over the current's directions in the face, unless one is named. A point defect's cross-section is the rise in drift_lost over the flat bare face's, times the area for each defect. The atoms are frozen. Left out are roughness on scales beyond the cell, any conduction by surface states or by a covering layer itself, collisions while an electron lingers at the face, and a thin film's own quantised bands. This method missed its lab check. The main method differed from 14 measured rises in resistivity of thin single-crystal films, of 6 elemental metals, by a factor of 1.8 on average (all too low), with a guessed roughness or cover and the other face diffuse. In the one magnet it was over fourfold too low. It differed from 12 measured effects of covering or roughening a face by a factor of 2.0 on average, and on differences between one metal's covers did hardly better than predicting none. Nearly all of those measurements are from one laboratory. No compound has a firm check. Earlier calculations of scattering at faces missed too. For adsorbates in eight small cells, a cutoff of 570 eV, a thicker slab and a denser self-consistent mesh each moved drift_lost by at most 1.5%, four times the summed k-points by at most 3% (but one bare face's by 7%), and a deeper and finer relaxation by at most 6%. Cells 1.5 times as wide moved it by at most 3% for four rough faces and by +13% for an oxidised one, and raised four lone adsorbates' cross-sections by 0 to 23%. A smearing of 0.2 eV can itself change a face's reflections. Quantum wave packets, in tight-binding models fitted to DFT, were run on wide unrelaxed films 4 to 10 nm thick, with a lifetime of 15 fs. Their rise over the bulk's resistivity was the following multiple of this model's for the same finite film: 1.07 to 1.4 for rough Cu(111) and Cu(100), 1.4 to 1.6 for rough Rh(111), 1.6 to 2.4 for rough Mo(100), 0.8 to 0.9 for flat Cu(111), 1.2 to 1.3 for flat Rh(111), and 1.6 to 1.9 for flat Mo(100). On flat Cu(100) they gave a rise of 2 to 4%, where this model gives under 0.5%."], "members": [{"member": "W(110)", "note": "A whole layer of the conductor is 2.24 Å thick.", "r²SCAN": 9.04, "PBEsol": 8.63, "LAK": 10.32, "PBEsol+SOC": 10.37}, {"member": "W(100)", "note": "A whole layer of the conductor is 1.58 Å thick. In this cell the flat bare face is reconstructed, with its outermost atoms 0.27 Å rms off the crystal's period. It may differ in another cell or when warm.", "r²SCAN": 14.63, "PBEsol": 13.19, "LAK": 17.42, "PBEsol+SOC": 14.46}], "agreement": {"margin": 0.3, "all methods": {"on_each_member's_sign": {"agree": 2, "disagree": 0}, "on_each_pair's_order": {"agree": 1, "disagree": 0}}, "PBEsol against r²SCAN": {"on_each_member's_sign": {"agree": 2, "disagree": 0}, "on_each_pair's_order": {"agree": 1, "disagree": 0}, "mean_difference": -0.925, "mean_absolute_difference_as_percent_of_the_mean_size": 7.8, "mean_absolute_difference_in_changes_between_members_as_percent_of_their_mean_size": 18.4}, "LAK against r²SCAN": {"on_each_member's_sign": {"agree": 2, "disagree": 0}, "on_each_pair's_order": {"agree": 1, "disagree": 0}, "mean_difference": 2.04, "mean_absolute_difference_as_percent_of_the_mean_size": 17.2, "mean_absolute_difference_in_changes_between_members_as_percent_of_their_mean_size": 27.0}, "PBEsol+SOC against r²SCAN": {"on_each_member's_sign": {"agree": 2, "disagree": 0}, "on_each_pair's_order": {"agree": 1, "disagree": 0}, "mean_difference": 0.58, "mean_absolute_difference_as_percent_of_the_mean_size": 6.3, "mean_absolute_difference_in_changes_between_members_as_percent_of_their_mean_size": 26.8}}}]}